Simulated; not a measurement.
{"formula": "Sr8Sn2Ge", "space_group": "C2/m", "property": "plasma frequency and Fermi velocity", "method": {"name": "r²SCAN", "program": "The DFT code and BoltzTraP2 26.3.1", "known_error": "In our tests on 28 metals, its plasma frequencies missed the measured ones by 13% in the median and were mostly too high, most of all in the magnets Fe and FeSn, at 1.7 and 2.6 times the measured."}, "notes": ["BoltzTraP2 interpolated the bands from 1023 irreducible k-points. The sums over the Fermi surface are at 300 K, without spin–orbit coupling. The plasma frequency is Drude's, unscreened. All electrons are taken to have one mean free path λ, which isn't calculated. Correlations that make electrons heavier are left out.", "These are the figures of the magnetic order that is given, and can change much with that order."], "caution": "The crystal's structure or ground state is in some doubt; see the notes after the results.", "values": {"plasma_frequency_eV": 1.39, "rms_fermi_velocity_1e5_m_per_s": 2.97, "resistivity_times_mean_free_path_1e-16_ohm_m2": 82.5, "lowest_plasma_frequency_eV": 1.26, "highest_plasma_frequency_eV": 1.55, "resistivity_times_mean_free_path_along_best_axis_1e-16_ohm_m2": 66.8, "resistivity_times_mean_free_path_along_worst_axis_1e-16_ohm_m2": 102, "spin_polarisation_of_current_percent": 52}, "structure": {"cell": {"a": 21.747, "b": 5.48, "c": 7.578, "beta": 105.49}, "sites": [["Sr", "4i", 0.0907, 0, 0.4341], ["Sr", "4i", 0.1567, 0, 0.9789], ["Sr", "4i", 0.2777, 0, 0.6802], ["Sr", "4i", 0.4685, 0, 0.1962], ["Sn", "4i", 0.3202, 0, 0.2743], ["Ge", "2a", 0, 0, 0]], "relaxed_in": "r²SCAN", "starting_structure": "a calculated one from the Alexandria database"}, "ground_state": {"method": "r²SCAN", "program": "dft", "energy_above_hull_meV_per_atom": 95, "magnetic_order": "ferromagnetic", "kind_of_order_is_decided_in_this_method": false}, "notes_on_the_results": {"notes": ["The plasma frequency is 1.55 eV along b, 1.35 at 5° from c and 1.26 at 5° from the normal to the bc plane, with a root mean square of 1.39.", "The resistivity times λ is 66.8 × 10⁻¹⁶ Ω m² along b, 86.4 along c and 102 normal to the bc plane, with a harmonic mean of 82.5.", "The mean plasma frequency is 1.22 eV for the majority spin and 0.68 eV for the minority spin, which add in squares. In these sums the two spins have 0.28 and 0.05 states per eV and atom, with root-mean-square velocities of 2.82 and 3.63 × 10⁵ m/s. With one relaxation time, the current's spin polarisation is 52%, in favour of the majority spin.", "The remaining notes are on the crystal's structure and ground state.", "DFT often gives a metal weak moments that the real one lacks, so this one's may not be real."]}, "run_times": {"this_property": ["r²SCAN single point with band energies, 7 runs (11 atoms, 225 k-points, spin-polarised): from 15 s (bands at 58 k-points) to 2.0 min (bands at 320 k-points) on 16 vCPUs, summing to 7.7 min.", "BoltzTraP2, band interpolation and Boltzmann transport, 4 runs (11 atoms, 10 bands): from 2 s (58 irreducible k-points) to 5 s (1,023 irreducible k-points) on 4 vCPUs (AMD EPYC), summing to 13 s.", "Together these used 2.1 vCPU-hours."]}}